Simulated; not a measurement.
{"formula": "La2OSe2", "space_group": "Pnma", "property": "electric field gradients and quadrupole couplings", "method": {"name": "r²SCAN+rVV10", "program": "dft", "known_error": "In our tests on 74 crystals, 83 quadrupole couplings of various elements lay typically 10% from the measured ones, and within 25% four times in five, though small ones can be far off."}, "notes": ["The gradients are for atoms at rest. Vzz is the tensor's principal value of largest size. A coupling is the size of eQVzz/h, for the isotope's tabulated quadrupole moment Q (Stone, IAEA, INDC(NDS)-0833, 2021). A site's number counts its element's sites in the structure's order.", "The remaining notes are on the crystal's structure and ground state.", "The gap in r²SCAN+rVV10 is typically 20 to 30% too narrow, by our tests."], "caution": "Some of these results are doubtful; see the notes after them.", "structure": {"cell": {"a": 16.381, "b": 4.173, "c": 7.355}, "sites": [["La", "4c", 0.0367, 0.25, 0.2003], ["La", "4c", 0.1686, 0.25, 0.7588], ["O", "4c", 0.0329, 0.25, 0.8697], ["Se", "4c", 0.3265, 0.25, 0.5463], ["Se", "4c", 0.3953, 0.25, 0.008]], "relaxed_in": "r²SCAN+rVV10", "starting_structure": "a calculated one from the Alexandria database"}, "values": {"sites": {"La1": {"Vzz_1e21_V_per_m2": 13.1, "asymmetry": 0.62, "Vzz_axis": "along a", "isotope": "139La", "quadrupole_coupling_size_MHz": 65.3, "highest_NQR_line_MHz": 13.4}, "La2": {"Vzz_1e21_V_per_m2": -10.8, "asymmetry": 0.35, "Vzz_axis": "at 21° to its shortest bond (to O)", "isotope": "139La", "quadrupole_coupling_size_MHz": 53.9, "highest_NQR_line_MHz": 11.4}, "O": {"Vzz_1e21_V_per_m2": -0.33, "asymmetry": 0.18, "isotope": "17O", "quadrupole_coupling_size_MHz": 0.202, "highest_NQR_line_MHz": 0.06}, "Se1": {"Vzz_1e21_V_per_m2": -2.37, "asymmetry": 0.87}, "Se2": {"Vzz_1e21_V_per_m2": 1.9, "asymmetry": 0.07}}}, "ground_state": {"method": "r²SCAN+rVV10", "program": "dft", "energy_above_hull_meV_per_atom": 5, "magnetic_order": "none"}, "notes_on_the_results": {"notes": ["Where the asymmetry is near 1, Vzz's sign and axis say little.", "The remaining notes are on the crystal's structure and ground state.", "Another structure of this formula, one from the Materials Project in space group P2_1/c, lies 5 meV per atom below the crystal."]}, "run_times": {"this_property": ["r²SCAN+rVV10 single point with electric field gradients (20 atoms, 80 k-points): 14 s on 16 vCPUs (AMD EPYC)."]}}